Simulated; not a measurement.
{"formula": "Rb2CrH5", "space_group": "P4/mmm", "property": "magnetic ground state among collinear orders", "method": {"name": "r²SCAN", "program": "dft", "known_error": "On insulators without a U in our tests, it told rightly whether a magnet has a net moment or is an antiferromagnet in 124 of 135, missed measured ordered moments by 0.4 μB on average, and gave an order to 9 of 22 that really have none. Its competing phases and elements may have used any of our builds. Put on one zero, their energies agreed within 0.13 meV per atom in nine of ten, but about one magnetic run in fifty ended in another state."}, "notes": ["The moments are spins alone, and a site's is that within a sphere whose radius is about 0.4 of its atom's shortest bond."], "caution": "Some of these results are doubtful; see the notes after them.", "values": {"magnetic_order": "antiferromagnetic", "kind_of_order_is_decided_in_this_method": true, "net_moment_μB_per_formula_unit": 0.0, "site_moments_μB": {"Cr": [2.2, -2.2]}, "list_of_orders": [{"order": "the ground state's order (spins opposed in all of the Cr–Cr pairs at 3.66 Å and none at 6.29 Å)", "energy_meV_per_magnetic_atom": -51}, {"order": "spins opposed in all of the Cr–Cr pairs at 3.66 Å and half at 6.29 Å", "energy_meV_per_magnetic_atom": -51}, {"order": "spins opposed in all of the Cr–Cr pairs at 3.66 Å and all at 6.29 Å", "energy_meV_per_magnetic_atom": -51}, {"order": "spins opposed in half of the Cr–Cr pairs at 3.66 Å and all at 6.29 Å", "energy_meV_per_magnetic_atom": -28}, {"order": "parallel spins", "energy_meV_per_magnetic_atom": 0}]}, "structure": {"cell": {"a": 6.297, "c": 3.646}, "sites": [["Rb", "2e", 0, 0.5, 0.5], ["Cr", "1a", 0, 0, 0], ["H", "1b", 0, 0, 0.5], ["H", "4j", 0.1951, 0.1951, 0]], "relaxed_in": "r²SCAN", "starting_structure": "a calculated one, made by putting other elements into a structure from the Materials Project or the Crystallography Open Database and relaxing it with the learned potential PET-OMat"}, "ground_state": {"method": "r²SCAN", "program": "dft", "energy_above_hull_meV_per_atom": 12}, "notes_on_the_results": {"notes": ["By their coarse meshes of k-points, the list's energies can be several meV off.", "Spins are opposed in all of the Cr–Cr pairs at 3.65 Å. The spins form alternating (001) layers, 3.6 Å apart.", "This is the lowest state found from nine collinear starts. The list's distances and energies, per Cr, are from rougher runs with fewer k-points, on the structure relaxed from parallel spins. With the two compared states relaxed and with the full k-points, this state lies 52 meV per Cr below parallel spins. The list leaves out further states, from −27 up.", "Without a U, the gap in r²SCAN of a compound with moments on an open d shell can be several times too narrow."]}}